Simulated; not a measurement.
{"material": "amorphous SiO₂/largely crystalline HfO₂ with an oxide layer of Tc, at 10.9×10¹⁴ cations/cm²", "family": "thinner and thicker dipole layers between amorphous silica and largely crystalline hafnia", "design": {"dopant": "Tc", "codopant": null, "share": 50, "cations": 12}, "added_cations_1e14_per_cm2": {"Tc": 10.88}, "method": "Learned potentials made this structure. NEP89 quenched the two films, and PET-MAD relaxed them, and then, with every mass set to 25 u, melted the middle of the stack at 5000 K, held it at 3200 K for 4.5 ps, cooled it to 1400 K in 9 ps and then to 100 K, and relaxed it. r²SCAN at 500 eV (PAW, Γ point, dipole correction) then relaxed it for up to 12 steps, towards 0.12 eV/Å. Atoms tagged 0 stayed where the potentials put them, and those tagged 2 moved as one body. The undoped stacks' and crystalline oxides' values were calculated beforehand in the DFT code, with the same PAW files. A threshold shift is the vacuum step of a blank, which is the same stack with a layer of HfO₂, less this stack's. In trials with Tc alone, at eight cations a cell, no chain of bonds joined the silica to the hafnia in 8 of 11 cells. The shift of such a cell is that of two separate faces with the oxide between them, and not of a bonded gate stack. The blank's layer has as many cations as this one. What HSE06 adds to the blank is taken from a blank with eight. No cell was tested for whether bonds still join the silica to the hafnia.", "check_against_measurements": "At this dose the method failed its check. With La, Al and Y, mean shifts from the blank were 0.37 V off, where predicting no shift gives 0.29, though the three came out in the measured order. From the stack with no layer, which wasn't the check's zero, they were 0.20 V off. The measured values were interpolated or scaled from other doses, and the other elements and quantities are unchecked at this one. No measured shift was compared for Tc.", "limits": "There is no silicon channel, gate metal or fixed charge, and the layer was put at the interface by hand. The potentials have no explicit long-range electrostatics. PET-MAD's energies favour large dipoles more than r²SCAN's do, so it probably exaggerates differences between layers. The slab's free faces can set its gap. The melt's height is fixed by an assumed volume for each oxide, which the added thickness mostly repeats.", "note": "This is one small glass. Its step scatters from glass to glass by 0.6 to 1.2 V, depending on the layer, so only the mean of many is a prediction. A state's shares are as the DFT code divides it among the atoms, and another division would give other shares.", "zero_of_the_shifts": "The blank only adds HfO₂ to HfO₂, which should shift nothing, yet its vacuum step lies 0.41 ± 0.05 V from that of the stack with no layer, for an unknown cause. So the zero of these shifts is unsure by about that much, and those from the blank were mostly more negative than the measured ones.", "r2SCAN": {"vacuum_step_hafnia_less_silica_eV": -1.64, "slab_gap_eV": 0.885, "highest_filled_state_shares": {"Si": 0.0, "O": 0.98, "Hf": 0.0, "Tc": 0.02}, "lowest_empty_state_shares": {"Si": 0.0, "O": 0.47, "Hf": 0.03, "Tc": 0.51}, "threshold_shift_V": -0.157, "largest_force_left_eV_per_angstrom": 0.229, "dopants": {"Tc": {"effective_coordination_number": 3.85, "oxygen_bond_angstrom": 1.714, "share_of_its_oxygens_on_Si": 0.04, "share_of_its_oxygens_on_Hf": 0.3}}, "Si_O_Si_bridges": 47, "oxygens_on_one_Si": 2, "O_O_bonds": 0}, "structure_from_the_learned_potentials": {"cell_angstrom": [10.5, 10.5, 36.0], "elements": "Si O Si O O O O Si Si Si O Si Si O O O O O Si O O O Si Si O O Si O O Si Si O Si O O O O O Si O O Si O O O O O Si Si O O O O Si Si O O O O O O Si Si O O O O Si O Si O O O Hf Hf O Hf Hf O Hf Hf O O O O O O O O O Hf Hf Hf O O O O O O O Hf Hf Hf Hf O O O O Hf O O O Hf O O Hf O O O O O Hf O O O O O Hf O O O O Hf O Hf Hf Hf Hf O O O O O Hf O Tc O Tc O O O O O O Tc Tc O O O O O O O O O O O O Tc O O O O O O O O Tc O O Tc O O O O O O O Tc Tc O Tc Tc O O O O Tc", "tags": "111110010000110110011101010101100001001110000101001011000001110010111011222111211211211111222111121211121212111112122212112122121112111112111221111111111111111111111111111111111111111111111111111111", "positions_angstrom": [[6.299, 6.874, 9.846], [0.352, 7.822, 13.662], [1.811, 4.335, 10.818], [3.324, 1.486, 12.368], [7.198, 0.344, 10.09], [4.228, 0.771, 6.271], [3.615, 0.023, 8.626], [10.284, 6.349, 10.388], [8.544, 1.323, 6.387], [1.654, 8.799, 6.891], [7.317, 7.693, 6.368], [6.32, 3.353, 6.423], [7.957, 5.61, 11.95], [7.208, 3.071, 10.352], [10.498, 6.438, 8.812], [2.648, 0.12, 20.779], [6.596, 6.09, 11.231], [3.289, 8.769, 6.722], [4.272, 9.977, 7.241], [6.617, 8.425, 10.06], [1.761, 10.022, 14.846], [8.514, 6.838, 12.898], [1.027, 1.058, 6.102], [5.874, 3.086, 9.426], [3.034, 5.487, 8.288], [4.704, 2.248, 10.165], [7.544, 6.204, 7.011], [9.023, 5.403, 10.747], [8.376, 9.32, 8.251], [4.719, 1.418, 11.564], [7.397, 2.71, 11.937], [3.107, 3.1, 7.397], [0.102, 6.146, 7.233], [7.594, 2.522, 5.838], [7.888, 10.376, 5.971], [6.761, 6.291, 21.648], [9.104, 5.886, 6.704], [1.35, 9.315, 8.433], [1.83, 1.569, 11.745], [9.703, 0.216, 10.288], [1.031, 5.688, 11.159], [2.081, 4.222, 7.932], [1.308, 1.248, 7.708], [0.946, 4.78, 6.925], [2.177, 1.953, 5.324], [1.456, 3.142, 11.814], [8.712, 1.345, 8.031], [6.347, 9.73, 10.918], [7.343, 9.203, 6.971], [6.665, 4.953, 6.431], [5.996, 1.999, 12.409], [1.139, 9.95, 5.844], [4.885, 10.353, 11.15], [4.047, 5.466, 9.535], [8.544, 0.18, 9.155], [5.803, 9.532, 7.363], [6.145, 2.661, 7.902], [0.892, 7.412, 6.583], [7.179, 6.339, 8.59], [7.706, 4.158, 12.666], [1.408, 3.777, 9.337], [9.641, 0.458, 11.919], [2.012, 0.276, 8.819], [4.918, 3.121, 5.586], [3.363, 4.8, 10.839], [10.025, 1.533, 5.742], [1.872, 0.929, 10.261], [9.639, 8.02, 12.618], [5.35, 4.584, 9.236], [3.613, 2.255, 6.097], [4.681, 6.932, 9.666], [10.088, 7.802, 11.066], [2.045, 9.581, 28.827], [9.051, 7.91, 29.957], [0.312, 5.473, 28.349], [0.292, 3.582, 27.254], [9.087, 2.593, 27.821], [7.275, 4.013, 25.2], [9.061, 4.484, 28.854], [3.971, 4.144, 24.894], [5.626, 8.014, 26.244], [7.302, 6.665, 30.085], [1.342, 3.236, 18.576], [7.251, 1.06, 27.531], [5.55, 1.518, 29.531], [7.522, 4.974, 15.691], [8.738, 2.088, 25.746], [5.59, 2.878, 25.658], [9.714, 7.528, 24.26], [5.612, 10.044, 25.802], [3.792, 0.182, 29.364], [7.294, 0.182, 29.376], [5.549, 7.918, 29.951], [9.524, 10.208, 24.915], [2.084, 1.551, 25.886], [7.526, 0.609, 21.275], [9.007, 5.082, 25.23], [3.804, 9.104, 30.667], [3.758, 3.579, 27.252], [9.052, 1.514, 29.547], [0.426, 9.008, 23.761], [2.792, 1.277, 22.572], [3.497, 10.425, 25.72], [3.812, 5.477, 28.347], [8.512, 4.168, 20.85], [2.051, 1.518, 29.529], [7.053, 5.959, 26.435], [2.04, 7.011, 28.15], [0.426, 5.246, 24.593], [3.928, 1.065, 27.522], [7.673, 8.788, 26.577], [3.769, 0.069, 23.802], [2.031, 2.569, 27.724], [5.562, 4.49, 28.844], [2.415, 2.845, 21.172], [0.291, 0.18, 29.374], [5.542, 7.01, 28.145], [3.802, 6.663, 30.088], [6.927, 7.541, 24.559], [0.297, 9.1, 30.676], [3.719, 8.717, 26.86], [7.589, 0.135, 25.734], [7.291, 9.103, 30.676], [1.713, 9.219, 25.351], [2.061, 4.488, 28.846], [0.302, 6.659, 30.094], [7.343, 3.594, 27.321], [7.317, 5.474, 28.347], [1.022, 0.609, 23.435], [6.048, 9.073, 22.385], [3.486, 4.79, 19.335], [5.551, 9.583, 28.815], [5.553, 6.876, 23.315], [3.652, 5.642, 23.265], [0.177, 1.385, 25.178], [8.698, 7.141, 25.897], [5.51, 2.616, 27.749], [2.048, 7.913, 29.956], [0.39, 6.422, 26.38], [5.841, 5.016, 24.194], [0.147, 1.093, 27.492], [9.055, 7.007, 28.149], [9.045, 9.577, 28.83], [2.441, 7.359, 26.035], [9.661, 7.132, 20.098], [5.971, 8.829, 14.007], [2.858, 10.313, 17.909], [3.354, 9.733, 19.401], [9.232, 9.587, 12.682], [8.619, 1.686, 12.225], [2.575, 7.517, 15.515], [4.172, 7.48, 21.691], [8.496, 0.052, 17.332], [5.738, 3.812, 20.831], [6.268, 0.272, 22.33], [9.396, 8.777, 20.247], [5.89, 10.069, 17.093], [6.791, 9.377, 12.441], [5.153, 7.384, 13.756], [9.418, 4.953, 17.872], [7.775, 9.131, 19.516], [4.31, 7.776, 24.619], [3.958, 6.017, 26.396], [7.185, 8.611, 15.153], [3.854, 2.106, 18.865], [5.239, 3.932, 17.129], [9.598, 9.197, 21.933], [1.659, 6.887, 24.053], [6.954, 4.93, 20.547], [4.984, 4.26, 14.426], [1.754, 8.448, 22.249], [5.088, 9.738, 19.538], [10.338, 5.047, 22.525], [6.894, 0.8, 23.881], [6.869, 5.466, 18.963], [4.883, 10.004, 14.498], [1.909, 5.966, 21.135], [7.073, 10.447, 18.213], [0.618, 0.81, 12.479], [0.225, 8.525, 16.523], [2.651, 6.886, 22.291], [6.586, 2.261, 15.433], [4.935, 1.203, 21.766], [2.789, 8.15, 19.463], [10.296, 5.771, 15.397], [3.449, 2.802, 23.639], [10.106, 2.201, 21.532], [2.045, 4.505, 25.352], [6.037, 3.837, 15.661], [1.235, 8.469, 15.179], [0.065, 9.581, 19.368], [2.776, 3.262, 19.472], [9.285, 4.705, 16.219], [9.718, 3.127, 15.855], [6.795, 1.493, 18.813], [7.978, 3.297, 23.307], [0.042, 3.123, 24.048], [9.534, 3.462, 22.452]]}, "structure_after_r2SCAN": {"cell_angstrom": [10.5, 10.5, 36.0], "elements": "Si O Si O O O O Si Si Si O Si Si O O O O O Si O O O Si Si O O Si O O Si Si O Si O O O O O Si O O Si O O O O O Si Si O O O O Si Si O O O O O O Si Si O O O O Si O Si O O O Hf Hf O Hf Hf O Hf Hf O O O O O O O O O Hf Hf Hf O O O O O O O Hf Hf Hf Hf O O O O Hf O O O Hf O O Hf O O O O O Hf O O O O O Hf O O O O Hf O Hf Hf Hf Hf O O O O O Hf O Tc O Tc O O O O O O Tc Tc O O O O O O O O O O O O Tc O O O O O O O O Tc O O Tc O O O O O O O Tc Tc O Tc Tc O O O O Tc", "tags": "111110010000110110011101010101100001001110000101001011000001110010111011222111211211211111222111121211121212111112122212112122121112111112111221111111111111111111111111111111111111111111111111111111", "positions_angstrom": [[6.294, 6.865, 9.845], [0.282, 7.736, 13.71], [1.805, 4.317, 10.815], [3.328, 1.472, 12.369], [7.204, 0.328, 10.101], [4.228, 0.771, 6.271], [3.615, 0.023, 8.626], [10.273, 6.331, 10.388], [8.544, 1.323, 6.387], [1.654, 8.799, 6.891], [7.317, 7.693, 6.368], [6.32, 3.353, 6.423], [7.934, 5.592, 11.946], [7.21, 3.055, 10.349], [10.498, 6.438, 8.812], [2.472, 0.565, 21.016], [6.573, 6.067, 11.225], [3.289, 8.769, 6.722], [4.272, 9.977, 7.241], [6.625, 8.412, 10.067], [1.435, 9.887, 15.22], [8.464, 6.836, 12.889], [1.027, 1.058, 6.102], [5.872, 3.082, 9.429], [3.034, 5.487, 8.288], [4.707, 2.243, 10.172], [7.544, 6.204, 7.011], [9.005, 5.396, 10.744], [8.376, 9.32, 8.251], [4.724, 1.405, 11.567], [7.403, 2.692, 11.933], [3.107, 3.1, 7.397], [0.102, 6.146, 7.233], [7.594, 2.522, 5.838], [7.888, 10.376, 5.971], [6.253, 6.722, 21.788], [9.104, 5.886, 6.704], [1.35, 9.315, 8.433], [1.834, 1.553, 11.749], [9.705, 0.204, 10.286], [1.012, 5.662, 11.158], [2.081, 4.222, 7.932], [1.308, 1.248, 7.708], [0.946, 4.78, 6.925], [2.177, 1.953, 5.324], [1.455, 3.124, 11.812], [8.712, 1.345, 8.031], [6.347, 9.714, 10.926], [7.343, 9.203, 6.971], [6.665, 4.953, 6.431], [6.01, 1.972, 12.411], [1.139, 9.95, 5.844], [4.888, 10.341, 11.15], [4.043, 5.463, 9.538], [8.544, 0.18, 9.155], [5.803, 9.532, 7.363], [6.145, 2.661, 7.902], [0.892, 7.412, 6.583], [7.179, 6.339, 8.59], [7.695, 4.14, 12.666], [1.409, 3.766, 9.331], [9.649, 0.438, 11.92], [2.012, 0.276, 8.819], [4.918, 3.121, 5.586], [3.352, 4.796, 10.834], [10.025, 1.533, 5.742], [1.874, 0.928, 10.26], [9.611, 7.993, 12.62], [5.346, 4.581, 9.24], [3.613, 2.255, 6.097], [4.677, 6.929, 9.665], [10.09, 7.779, 11.081], [1.661, 10.112, 29.059], [8.667, 8.44, 30.189], [-0.072, 6.004, 28.58], [-0.088, 4.106, 27.496], [8.703, 3.122, 28.054], [6.862, 4.592, 25.444], [8.677, 5.014, 29.086], [3.572, 4.68, 25.068], [5.241, 8.561, 26.485], [6.918, 7.195, 30.317], [1.457, 3.844, 18.641], [6.869, 1.602, 27.762], [5.165, 2.048, 29.763], [7.145, 4.879, 15.909], [8.378, 2.603, 25.976], [5.206, 3.435, 25.882], [9.387, 7.979, 24.508], [5.232, 10.602, 26.0], [3.408, 0.713, 29.596], [6.909, 0.712, 29.607], [5.165, 8.449, 30.182], [9.159, 10.666, 25.238], [1.696, 2.094, 26.129], [7.181, 1.239, 21.346], [8.619, 5.624, 25.465], [3.42, 9.635, 30.899], [3.37, 4.115, 27.485], [8.668, 2.044, 29.779], [0.061, 9.508, 24.0], [2.417, 1.756, 22.797], [3.108, 10.97, 25.968], [3.428, 6.007, 28.579], [8.2, 4.75, 21.086], [1.667, 2.048, 29.761], [6.652, 6.5, 26.659], [1.656, 7.541, 28.382], [0.032, 5.873, 24.826], [3.548, 1.613, 27.766], [7.256, 9.318, 26.84], [3.284, 0.521, 24.06], [1.656, 3.105, 27.967], [5.178, 5.021, 29.076], [1.964, 3.287, 21.381], [-0.093, 0.71, 29.606], [5.158, 7.54, 28.376], [3.417, 7.193, 30.32], [6.606, 8.099, 24.772], [-0.087, 9.63, 30.907], [3.357, 9.259, 27.104], [7.2, 0.659, 25.968], [6.907, 9.633, 30.908], [1.313, 9.773, 25.642], [1.677, 5.018, 29.078], [-0.082, 7.189, 30.326], [6.962, 4.136, 27.548], [6.933, 6.005, 28.579], [0.607, 1.137, 23.68], [5.87, 9.584, 22.57], [3.448, 5.284, 19.917], [5.166, 10.113, 29.047], [5.233, 7.466, 23.525], [3.244, 6.172, 23.428], [-0.203, 1.845, 25.452], [8.29, 7.69, 26.12], [5.122, 3.151, 27.983], [1.664, 8.444, 30.188], [0.032, 6.94, 26.628], [5.455, 5.586, 24.409], [-0.243, 1.606, 27.728], [8.67, 7.537, 28.381], [8.661, 10.108, 29.062], [2.061, 7.919, 26.288], [9.263, 7.512, 20.622], [6.046, 8.81, 14.081], [2.71, 11.008, 18.148], [3.257, 10.356, 19.584], [9.233, 9.569, 12.685], [8.635, 1.676, 12.221], [2.319, 7.356, 15.72], [3.832, 8.171, 21.974], [8.259, 0.042, 17.675], [5.528, 4.078, 21.281], [6.042, 0.792, 22.49], [9.05, 9.173, 20.625], [5.68, 10.113, 17.226], [6.764, 9.329, 12.459], [5.424, 7.251, 13.981], [9.08, 5.221, 18.052], [7.466, 9.526, 19.895], [3.981, 8.28, 24.856], [3.539, 6.539, 26.63], [7.27, 8.858, 15.233], [3.805, 2.58, 19.411], [4.531, 4.076, 16.89], [9.181, 9.758, 22.284], [1.308, 7.49, 24.288], [6.552, 5.298, 20.792], [4.846, 4.326, 14.185], [1.336, 8.997, 22.442], [5.015, 10.427, 19.76], [9.994, 5.587, 22.739], [6.699, 1.286, 24.045], [6.37, 5.619, 19.168], [4.808, 9.865, 14.484], [1.598, 6.61, 21.312], [6.745, 10.721, 18.366], [0.631, 0.776, 12.481], [-0.163, 8.159, 16.587], [2.328, 7.486, 22.509], [6.046, 2.249, 15.504], [4.613, 1.659, 22.142], [2.806, 8.745, 19.532], [9.948, 5.442, 15.457], [3.089, 3.287, 23.862], [9.629, 2.722, 21.812], [1.643, 5.038, 25.478], [5.596, 3.865, 15.613], [0.969, 8.283, 15.354], [-0.247, 9.876, 19.708], [2.672, 3.78, 19.807], [8.904, 4.63, 16.492], [9.253, 2.994, 16.466], [6.542, 1.884, 18.507], [7.6, 3.861, 23.525], [-0.378, 3.633, 24.276], [9.179, 4.024, 22.751]]}, "run_times": ["melt and quench of 2 cells with the learned potential PET-MAD, 64 runs (198 atoms): 2,517 to 8,341 s each on 4 vCPUs (AMD EPYC, Intel Xeon).", "r²SCAN relaxation, 91 runs (198 atoms): 390 to 1,770 s each on 16 vCPUs (AMD EPYC, Intel Xeon).", "HSE06 single point (198 atoms): 1,706 s on 16 vCPUs (AMD EPYC).", "r²SCAN relaxation, 2 runs (198 atoms): 1,779 to 1,845 s each on 16 vCPUs (AMD EPYC, Intel Xeon)."]}